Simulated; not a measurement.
{"formula": "NbNi4Cu", "space_group": "F-43m", "property": "Bader charges", "method": {"name": "r²SCAN, with Bader's analysis of the density", "program": "our DFT code", "known_error": "In our tests on over 100 crystals, our DFT code's and VASP's mean charges of an element differed by 0.01 e in the median, and by about 0.3 e at most, in perchlorates, where our DFT code's match a calculation with all the electrons."}, "notes": ["A Bader charge is not an oxidation state: in a salt it's usually smaller, and in an alloy it also counts how the atoms share the space.", "Our own script averages the atoms' charges, and gives any maximum of the density on a bond between two like atoms of a non-metal or metalloid to those atoms.", "Electrons between the atoms, as in an electride, count as an atom's unless the density has a maximum there."], "structure": {"cell": {"a": 6.566}, "sites": [["Nb", "4a", 0, 0, 0], ["Ni", "16e", 0.6245, 0.6245, 0.6245], ["Cu", "4c", 0.25, 0.25, 0.25]], "relaxed_in": "r²SCAN", "starting_structure": "a calculated one from the Alexandria database"}, "values": {"mean_charges_e": {"Nb": 1.37, "Ni": -0.33, "Cu": -0.03}, "mean_basin_volumes_Å3": {"Nb": 13.2, "Ni": 11.4, "Cu": 12.2}}, "ground_state": {"method": "r²SCAN", "program": "our DFT code", "energy_above_hull_meV_per_atom": 21, "magnetic_order": "none"}, "run_times": {"this_property": ["Our DFT code, r²SCAN single point with Bader charges (6 atoms, 11×11×11 k-mesh): 16 s on 4 vCPUs (AMD EPYC)."]}}